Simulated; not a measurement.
{"formula": "Mn3VS6", "space_group": "R3", "property": "plasma frequency and Fermi velocity", "method": {"name": "r²SCAN", "program": "The DFT code and BoltzTraP2 26.3.1", "known_error": "In our tests on 28 metals, its plasma frequencies missed the measured ones by 13% in the median and were mostly too high, most of all in the magnets Fe and FeSn, at 1.7 and 2.6 times the measured."}, "notes": ["BoltzTraP2 interpolated the bands from 1551 irreducible k-points. The sums over the Fermi surface are at 300 K, without spin–orbit coupling. The plasma frequency is Drude's, unscreened. All electrons are taken to have one mean free path λ, which isn't calculated. Correlations that make electrons heavier are left out.", "These are the figures of the magnetic order that is given, and can change much with that order.", "The remaining notes are on the crystal's structure and ground state.", "Without a U, r²SCAN can turn an insulating sulfide or selenide with moments into a metal, as r²SCAN did GaV₄S₈ in our tests, though most such metals had no gap in HSE06 either.", "r²SCAN can give a metal moments that are too large, or that the real one lacks, and can choose the wrong order."], "caution": "The crystal's structure or ground state is in some doubt; see the notes after the results.", "structure": {"cell": {"a": 6.116, "c": 16.507}, "sites": [["Mn", "3a", 0, 0, 0], ["Mn", "3a", 0, 0, 0.1922], ["Mn", "3a", 0, 0, 0.5003], ["V", "3a", 0, 0, 0.6945], ["S", "9b", -0.0019, 0.3107, 0.0941], ["S", "9b", 0.0249, 0.6648, 0.2621]], "relaxed_in": "r²SCAN", "starting_structure": "a calculated one from the Alexandria database"}, "values": {"plasma_frequency_eV": 1.13, "rms_fermi_velocity_1e5_m_per_s": 1.81, "resistivity_times_mean_free_path_1e-16_ohm_m2": 75.2, "lowest_plasma_frequency_eV": 0.99, "highest_plasma_frequency_eV": 1.37, "resistivity_times_mean_free_path_along_best_axis_1e-16_ohm_m2": 53.8, "resistivity_times_mean_free_path_along_worst_axis_1e-16_ohm_m2": 94.1, "spin_polarisation_of_current_percent": 100}, "ground_state": {"method": "r²SCAN", "program": "dft", "energy_above_hull_meV_per_atom": 43, "magnetic_order": "ferromagnetic"}, "notes_on_the_results": {"notes": ["The plasma frequency is 0.99 eV in the ab plane and 1.37 along c, with a root mean square of 1.13.", "The resistivity times λ is 94.1 × 10⁻¹⁶ Ω m² in the ab plane and 53.8 along c, with a harmonic mean of 75.2.", "The mean plasma frequency is 1.13 eV for the majority spin and 0.00 eV for the minority spin, which add in squares. In these sums the two spins have 0.27 and 0.00 states per eV and atom. With one relaxation time, the current's spin polarisation is 100%, in favour of the majority spin.", "The remaining notes are on the crystal's structure and ground state.", "The Mn and V ions lie on a symmetry axis and, by a rough count from the net moment, may have their d level partly filled, and no run started from a Jahn–Teller distortion that alternates from ion to ion. So r²SCAN could have missed a gap that needs such a distortion, or an order of the orbitals or charges."]}, "run_times": {"this_property": ["r²SCAN single point with band energies, 9 runs (10 atoms, 8×8×8 k-mesh, spin-polarised): from 22 s (bands at 74 k-points) to 54 s (bands at 320 k-points) on 16 vCPUs (AMD EPYC), summing to 6.2 min.", "BoltzTraP2, band interpolation and Boltzmann transport, 4 runs (10 atoms, 5 bands): from 4 s (74 irreducible k-points) to 13 s (1,551 irreducible k-points) on 4 vCPUs (AMD EPYC), summing to 26 s.", "Together these used 1.7 vCPU-hours."]}}